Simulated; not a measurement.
{"formula": "ZnHfN2", "space_group": "I4_1/amd", "property": "electronic permittivity and Born charges", "method": {"name": "HSE06 perturbation theory, with the ions held, on the structure from r²SCAN", "program": "dft", "known_error": "In our tests of HSE06 on 19 crystals without moments, the electronic permittivity was typically 2% from the measured one, and at worst 35% too low."}, "notes": ["The indices and the reflectance, at normal incidence, hold well below the gap and above the vibrations, and the polarisability is by Clausius and Mossotti's relation. A single permittivity is a mean over directions, and the single index and the reflectance follow from the mean electronic permittivity. The principal indices are listed lowest first, and the birefringence is their spread.", "Tensors have x along a and y in the plane of a and b, and a Born tensor is that of the atom at its site's listed position, with a row for each direction of the field.", "The values leave out spin–orbit coupling.", "The remaining notes are on the crystal's structure and ground state.", "The gap in r²SCAN is typically 20 to 30% too narrow, by our tests."], "caution": "Some of these results are doubtful; see the notes after them.", "structure": {"origin_choice": 2, "cell": {"a": 4.351, "c": 9.585}, "sites": [["Zn", "4a", 0, 0.75, 0.125], ["Hf", "4b", 0, 0.25, 0.375], ["N", "8e", 0, 0.25, 0.1445]], "relaxed_in": "r²SCAN", "starting_structure": "a calculated one from the Alexandria database"}, "values": {"electronic_permittivity": 7.79, "refractive_index": 2.79, "principal_refractive_indices": [2.754, 2.809, 2.809], "birefringence": 0.055, "reflectance_below_the_gap": 0.223, "electronic_polarisability_Å3_per_formula_unit": 7.51, "electronic_permittivity_tensor": [[7.89, 0, 0], [0, 7.89, 0], [0, 0, 7.58]], "born_charges_e": [{"site": "Zn", "mean": 2.42, "tensor": [[2.47, 0, 0], [0, 2.47, 0], [0, 0, 2.33]]}, {"site": "Hf", "mean": 5.55, "tensor": [[5.74, 0, 0], [0, 5.74, 0], [0, 0, 5.16]]}, {"site": "N", "mean": -3.99, "tensor": [[-5.11, 0, 0], [0, -3.1, 0], [0, 0, -3.75]]}]}, "ground_state": {"method": "r²SCAN", "program": "dft", "energy_above_hull_meV_per_atom": 64, "magnetic_order": "none"}, "notes_on_the_results": {"notes": ["Where the gap without exact exchange is narrow or closed, as it is here, HSE06's electronic permittivity can be far off.", "The structure's stability wasn't tested in HSE06. In r²SCAN a vibration at Γ is imaginary, at 87i cm⁻¹.", "The remaining notes are on the crystal's structure and ground state.", "The crystal lies 64 meV per atom above another structure of this formula, one from the Materials Project in space group P3m1."]}, "run_times": {"this_property": ["HSE06 single point (8 atoms, 75 k-points): 7 s on 16 vCPUs (AMD EPYC).", "HSE06 DFPT permittivity and Born charges with their ground state (8 atoms, 75 k-points, further k-points of its own for the field's response): 58 s on 16 vCPUs (AMD EPYC).", "Together these used 17 vCPU-minutes."]}}